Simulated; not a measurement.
{"formula": "Rb2TeI6", "space_group": "Fm-3m", "property": "relaxed structure and ground state", "method": {"name": "optB86b-vdW", "program": "VASP 6.6.1", "in_general": "The crystal is relaxed with density functional theory in VASP, a plane-wave PAW code, using optB86b-vdW, a nonlocal van der Waals functional, with spin. DFT starts from a learned potential's guess (PET-MAD or PET-OMat) where that lies near the starting structure, and from the starting structure too where the guess goes far. A few collinear magnetic orders are tried wherever a moment survives, and the relaxation keeps the starting symmetry unless such an order lowers it. All this is at 0 K, for perfectly ordered crystals, without zero-point energy, spin–orbit coupling or a Hubbard U. VASP gives the energies, forces and stresses, and our own optimiser moves the atoms and the cell, with the stress corrected for the finite cutoff.", "caveats": ["Spin–orbit coupling, which is left out, may narrow this gap. In our tests on 207 iodides, pooled over methods from PBE and r²SCAN to hybrids and G₀W₀, it took 0.2 eV off the gap in the median, and up to 0.5."]}, "structure": {"cell": {"a": 11.569}, "sites": [["Rb", "8c", 0.25, 0.25, 0.25], ["Te", "4a", 0, 0, 0], ["I", "24e", 0.2549, 0, 0]], "relaxed_in": "optB86b-vdW", "starting_structure": "a calculated one from the Materials Cloud three-dimensional crystals database, as copied in the data set Massive Atomic Diversity", "before_relaxation": {"space_group": "Fm-3m", "cell": {"a": 11.494}, "sites": [["Rb", "8c", 0.25, 0.25, 0.25], ["Te", "4a", 0, 0, 0], ["I", "24e", 0.2546, 0, 0]]}}, "values": {"volume_Å3_per_atom": 43.01, "density_g_per_cm3": 4.55, "formation_energy_eV_per_atom": -0.791, "band_gap_eV": 1.06, "least_direct_gap_eV": 1.46, "magnetic_order": "none"}, "notes_on_the_results": {"notes": ["Relaxed Rb₂TeI₆: space group Fm-3m, 9 atoms in the primitive cell, 43.01 Å³ per atom, 4.55 g/cm³", "Neighbours: Rb has 12 I at 4.09 Å [RbI₁₂ cuboctahedron]. Te has 6 I at 2.95 Å [TeI₆ octahedron]. I has 1 Te at 2.95 Å and 4 Rb at 4.09 Å.", "Formation energy: −0.791 eV per atom, from bcc Rb (space group Im-3m), trigonal Te (space group P3_121) and solid I₂ (space group Cmce).", "Magnetism: no moments survive from a start with parallel spins.", "Band gap (optB86b-vdW): 1.06 eV, indirect, from Γ to L. The least direct gap is 1.46 eV, at L. Spin–orbit coupling, which is left out, may narrow this gap. In our tests on 207 iodides, pooled over methods from PBE and r²SCAN to hybrids and G₀W₀, it took 0.2 eV off the gap in the median, and up to 0.5."]}, "run_times": {"this_calculation": ["VASP, optB86b-vdW single point (9 atoms, 16 k-points, spin-polarised, light settings): 51 s on 16 vCPUs (Intel Xeon).", "The learned potential PET-OMat, finite-difference Hessian to precondition DFT's relaxation, 2 runs (9 atoms): 10 to 11 s each on 4 vCPUs (AMD EPYC).", "VASP, optB86b-vdW relaxation, 2 runs (9 atoms): 2.2 min (16 k-points, 4 steps) and 2.6 min (4×4×4 k-mesh, 3 steps) on 16 vCPUs (AMD EPYC).", "VASP, optB86b-vdW single point with band energies (9 atoms, 3×3×3 k-mesh, bands at 35 k-points): 69 s on 16 vCPUs (AMD EPYC).", "Together these used 1.8 vCPU-hours."]}}